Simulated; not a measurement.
{"formula": "CsVO3", "space_group": "Pbcm", "property": "relaxed structure and ground state", "method": {"name": "SCAN", "program": "VASP 6.6.1", "in_general": "The crystal is relaxed with density functional theory in VASP, a plane-wave PAW code, using SCAN, a meta-GGA functional, with spin. DFT starts from a learned potential's guess (PET-MAD or PET-OMat) where that lies near the starting structure, and from the starting structure too where the guess goes far. A few collinear magnetic orders are tried wherever a moment survives, and the relaxation keeps the starting symmetry unless such an order lowers it. All this is at 0 K, for perfectly ordered crystals, without zero-point energy, spin–orbit coupling, a Hubbard U or long-range dispersion forces. VASP gives the energies, forces and stresses, and our own optimiser moves the atoms and the cell, with the stress corrected for the finite cutoff."}, "values": {"volume_Å3_per_atom": 19.15, "density_g_per_cm3": 4.02, "formation_energy_eV_per_atom": -2.587, "band_gap_eV": 3.49, "least_direct_gap_eV": 3.5, "magnetic_order": "none"}, "structure": {"cell": {"a": 5.427, "b": 12.231, "c": 5.771}, "sites": [["Cs", "4d", 0.0837, 0.0979, 0.25], ["V", "4d", 0.4493, 0.8282, 0.25], ["O", "4c", 0.4582, 0.25, 0], ["O", "4d", 0.1498, 0.8469, 0.25], ["O", "4d", 0.4107, 0.4463, 0.25]], "relaxed_in": "SCAN", "starting_structure": "a measured one from the Crystallography Open Database", "before_relaxation": {"space_group": "Pbcm", "cell": {"a": 5.393, "b": 12.249, "c": 5.786}, "sites": [["Cs", "4d", 0.0817, 0.099, 0.25], ["V", "4d", 0.4511, 0.8277, 0.25], ["O", "4c", 0.4545, 0.25, 0], ["O", "4d", 0.1512, 0.8459, 0.25], ["O", "4d", 0.4099, 0.4467, 0.25]]}}, "measured": ["Measured at an unlisted temperature: a = 5.393 Å, b = 12.249 Å and c = 5.786 Å (Hawthorne and Calvo, Journal of Solid State Chemistry 22, 157, 1977; COD 1527493). The relaxed volume is 0.2% larger. In the measured cell, the relaxed fractional coordinates put every atom within 0.02 Å of its measured place."], "notes_on_the_results": {"notes": ["Relaxed CsVO₃: space group Pbcm, 20 atoms in the primitive cell, 19.15 Å³ per atom, 4.02 g/cm³", "Neighbours: Cs has 10 O at 3.09 to 3.43 Å. V has 4 O (1 at 1.63, 1 at 1.64 and 2 at 1.80 Å) [VO₄ tetrahedron, uneven bonds]. O1 has 2 V at 1.80 Å (148° apart) and 2 Cs at 3.11 Å. O2 has 1 V at 1.64 Å and 4 Cs (1 at 3.09, 2 at 3.22 and 1 at 3.30 Å). O3 has 1 V at 1.63 Å and 4 Cs (1 at 3.26, 1 at 3.31 and 2 at 3.43 Å). The shortest V–V distance is 3.46 Å, Cs–V 3.79 Å and Cs–Cs 3.86 Å.", "Formation energy: −2.587 eV per atom, from bcc Cs (space group Im-3m), bcc V (space group Im-3m, ferromagnetic in SCAN, unlike the real metal) and O₂ molecules.", "Magnetism: no moments survive from a start with parallel spins.", "Band gap (SCAN): 3.49 eV, indirect, from a point near k = (0.5, 0, 0.33) to the zone-boundary point k = (0.5, 0, 0). The least direct gap is 3.50 eV, at the zone-boundary point k = (0.5, 0, 0). Here k is in the reciprocal axes of the conventional cell."]}, "run_times": {"this_calculation": ["VASP, SCAN single point (20 atoms, 18 k-points, spin-polarised, light settings): 17 min on 4 vCPUs (AMD EPYC).", "VASP, SCAN single point (20 atoms, 60 k-points): 4.4 min on 16 vCPUs (AMD EPYC).", "The learned potential PET-OMat, finite-difference Hessian to precondition DFT's relaxation (20 atoms): 12 s on 4 vCPUs (AMD EPYC).", "VASP, SCAN relaxation (20 atoms, 18 k-points, 5 steps): 19 min on 16 vCPUs (AMD EPYC).", "VASP, SCAN single point with band energies (20 atoms, 24 k-points, bands at 81 k-points): 14 min on 16 vCPUs (AMD EPYC).", "Together these used 11 vCPU-hours."]}}